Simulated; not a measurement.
{"formula": "Rb3CuS2", "space_group": "R-3c", "property": "refractive index and optical absorption", "method": {"name": "r²SCAN+rVV10 by independent particles, moved to HSE06's gap, without excitons, local fields, phonons or spin–orbit coupling", "program": "dft", "known_error": "In our tests on 54 crystals with direct gaps over 1.2 eV, it missed the refractive index measured below the gap by 3% on average, while Abbe numbers were about a quarter too high, and absorption near the edge was often only half the measured."}, "notes": ["The onsets share the error of HSE06's gap. In our tests on 80 compounds of Cu or Ag, HSE06 missed the measured gap by 0.35 eV on average, and was usually too narrow.", "The remaining notes are on the crystal's structure and ground state.", "r²SCAN+rVV10 puts Cu's and Ag's filled d levels too high, so such a compound's gap is typically 0.6 to 1.1 eV too narrow, and can close."], "caution": "The crystal's structure or ground state is in some doubt; see the notes after the results.", "values": {"refractive_index_at_long_wavelengths": 1.84, "electronic_permittivity": 3.38, "refractive_index_at_589_nm": 1.91, "refractive_index_at_589_nm_by_polarisation": {"across c": 1.85, "along c": 2.02}, "birefringence_at_long_wavelengths": 0.144, "birefringence_at_589_nm": 0.17, "abbe_number": 16, "onset_of_direct_absorption_at_1_per_μm_eV": 3.9, "onset_above_band_gap_eV": 0.78, "onset_of_direct_absorption_at_10_per_μm_eV": 4.31, "direct_absorption_at_589_nm_per_μm": 0, "efficiency_of_an_ideal_solar_cell_0.5_μm_thick_by_direct_absorption_percent": 0.5}, "structure": {"cell": {"a": 8.961, "c": 17.361}, "sites": [["Rb", "18e", 0.2798, 0, 0.25], ["Cu", "6b", 0, 0, 0], ["S", "12c", 0, 0, 0.1221]], "relaxed_in": "r²SCAN+rVV10", "starting_structure": "a calculated one, made by putting other elements into a structure from the Materials Project or the Crystallography Open Database and relaxing it with the learned potential PET-OMat"}, "ground_state": {"method": "r²SCAN+rVV10", "program": "dft", "energy_above_hull_meV_per_atom": 0, "magnetic_order": "none"}, "notes_on_the_results": {"notes": ["Every transition is moved up by 0.86 eV, which makes the least direct gap 3.12 eV, as in HSE06. That is also its band gap.", "The transition across r²SCAN+rVV10's least direct gap, at Γ, is forbidden or nearly so: its Kane energy 2|p|²/m is under 0.01 eV. The first transition at that point whose mean Kane energy is 1 eV or more lies 1.26 eV higher.", "Direct absorption that is under 1 per μm, but can still matter in a thick piece, begins at the least direct gap of 3.12 eV.", "Some polarisation reaches 1 per μm at 3.82 eV, and at 4.03 eV all of them do, a spread of 0.22 eV. By axis, it is first reached at 3.82 eV across c and 4.03 eV along c.", "Up to 10 eV, the mean ε₂, smoothed by 0.1 eV, has peaks of 4.3 at 4.7 eV, 4.5 at 5.6 eV and 3.8 at 6.7 eV.", "Sunlight (AM1.5G) offers 1.3 mA/cm² above the band gap of 3.12 eV, of which a film 500 nm thick on a mirror, with no reflection at its front, absorbs 0.2. With only the radiative loss of a perfect absorber with that gap, a film's efficiency would be 0.5%.", "The remaining notes are on the crystal's structure and ground state.", "Learned potentials relaxed some other structures of this formula and put them higher, and DFT didn't calculate them, so one may still be lower."]}, "run_times": {"this_property": ["HSE06 single point with band energies (12 atoms, 3×3×3 k-mesh, bands at 3 k-points): 15 s on 16 vCPUs (AMD EPYC).", "r²SCAN+rVV10 single point with independent-particle optics (12 atoms, 50 k-points, 128 bands, k·p interpolation between the k-points): 74 s on 4 vCPUs (Intel Xeon).", "r²SCAN+rVV10 single point with independent-particle optics (12 atoms, 50 k-points, 1 k-point for the optics, 25 empty bands): 43 s on 4 vCPUs (Intel Xeon).", "Together these used 12 vCPU-minutes."]}}